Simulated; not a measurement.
{"title": "A matched pair for the selective deposition of Ru: Ru(EtCp)₂, with SiMe₂(NMe₂)₂ as the inhibitor, on Ru(0001) and on Si₃N₄", "precursor": "Ru(EtCp)₂ [bis(ethylcyclopentadienyl)ruthenium]", "inhibitor": "SiMe₂(NMe₂)₂ [bis(dimethylamino)dimethylsilane]", "co-reactant": "H₂ [hydrogen]", "series": ["Selective deposition: each precursor, after SiMe₂(NMe₂)₂ [bis(dimethylamino)dimethylsilane], on two surfaces. The first is bare Ru(0001), and the second is amorphous Si₃N₄ with 4.3 NH₂ and 4.3 NH per nm²", "Selective deposition: Ru(EtCp)₂ [bis(ethylcyclopentadienyl)ruthenium], after each inhibitor, on two surfaces. The first is bare Ru(0001), and the second is amorphous Si₃N₄ with 4.3 NH₂ and 4.3 NH per nm²", "Selective deposition: Ru(EtCp)₂ [bis(ethylcyclopentadienyl)ruthenium], after SiMe₂(NMe₂)₂ [bis(dimethylamino)dimethylsilane], on two surfaces. The first is bare Ru(0001), and the second is each member in turn"], "method": "Plane-wave PAW DFT, on periodic slabs. Learned potentials quenched any glass and proposed the poses and paths, and r²SCAN+rVV10 refined the lowest, so it gives the structures, bond lengths and charges. The other functionals' energies are single points on those structures, with hybrids only where the slab has a gap. A lower pose or path may exist, and only a few sorts of first reaction were searched. On a layer those were up to three sorts at what is left of the surface, and one attack on the inhibitor.", "known_errors": "Such calculations failed our test of whether they predict a measured selectivity. A kinetic rule, which we fixed beforehand, turned their energies into a call of growth on one surface, on the other, or with no selectivity. It was right for 22 of 50 published cases (44%), where always saying “no selectivity” is right for 25. Of the 25 selective cases it got 6 and had 3 backwards, and it called 9 of the other 25 selective. Where all the functionals agreed it was right for 19 of 38. On 24 further cases it got 11, as does that same guess. This tests the slabs, the energies and that rule together, and says nothing of any one energy's accuracy. The simpler comparisons of rates that are given here weren't tested themselves, and neither they nor the methods' agreement should be read as a forecast of whether or where a film grows. Each surface is one small, ideal patch, which is taken to stay as it is. A rate is that of the most reactive site that was found, however scarce, so a face with few such sites can seem as reactive as one with many. Steps, grain boundaries, dirt, later reactions, the precursor's decomposition in the gas and the growth of nuclei are left out, so a ratio of first steps' rates isn't a film's selectivity. This method's transition states missed our check against measurements: r²SCAN+rVV10 put 18 of 19, mostly of small molecules on silicon and metals, lower against the gas than experiments do, and was off by 0.38 eV on average (76% of their mean size, or 3.7 decades in a rate at 250 °C), and rev-vdW-DF2 by 0.30 eV (59%). A second check judged r²SCAN+rVV10's mean errors by pass marks that we fixed beforehand. Its measurements are mostly of small molecules, and its desorptions mostly of weakly bound ones, near 200 K. The 55 free-energy barriers to desorption from metals were 22% off, mostly too high, which passes, but is no better than guessing one value for all (rev-vdW-DF2 was 30% off, mostly too low, and misses). Without Au and Ag r²SCAN+rVV10's error is 32%, which would miss. The 31 on bare oxides and graphite were 18% off, which passes (rev-vdW-DF2 was 29% off, and misses). The 20 prefactors of desorption were 1.5 decades off, mostly too high, which only just passes, but is no better than guessing one value for all. The 16 free-energy barriers to a first reaction on metals were 26% off, mostly too low, which misses (rev-vdW-DF2 was 26% off, mostly too low, and misses). The 14 free-energy barriers to a layer's decomposition on metals were 51% off, mostly too high, which misses, and is no better than guessing one value for all (rev-vdW-DF2 was 50% off, and misses). The worst was four times too high, in a perfect layer that left its fragments no free site, and 3 more layers gave no value. The 10 chances that a precursor reacts at a collision were 4.2 decades off, too high in 8, which misses, and is no better than guessing one value for all (rev-vdW-DF2 was 4.0 decades off, too high in 8, and misses). About half of those references are our estimates from the dose that saturates a face, whereas the calculation is for its best site. The 12 chances that H₂ or CH₄ reacts at a collision with a metal were 1.6 decades off, too high in 12, which passes (rev-vdW-DF2 was 1.0 decades off, too high in 10, and passes). The 43 full layers' densities were 27% off, which misses. On metals the outcome was right for 42 of 43 molecules that react on heating, and 18 of 27 that leave whole, which misses. Another 5 of its slowest cases hadn't ended. No rate was checked for a precursor of Mo, Ru or Hf, on a native oxide, or for any precursor on a layer. The Si₃N₄ slab isn't in its lowest form. The values here count from the slab as it was prepared, unless they say otherwise.", "definitions": "Energies are electronic ones, in eV, with no zero-point term. A binding energy, a top and a reaction energy count from the surface and the molecule apart, and are negative where they lie lower. A reaction's top is its highest saddle, or what stands in for one, and its products may lie higher still. Its barrier is that top above the whole molecule's bound state, as it's given. No barrier was searched between that state and the gas or a path's start, so the desorption barrier is taken as the binding's size. A reaction's values are those of the site where its path was followed, and its product may lie lower at another. A table of the fastest reaction's rates takes each method's own fastest at each temperature. But on a layer each reaction's way in from the gas was followed too, and gives the top where it's the harder step. A layer's loss counts from the intact layer, with any co-reactant apart. It's that of one of the better-held molecules, so a weaker one may go sooner, and the last ones later. A method that has no value for it is given r²SCAN+rVV10's in the fates. Those and the uptakes are a freshly dosed layer's, before any co-reactant. A star marks what is bound to the surface, and ·H a molecule or ligand that has taken up a hydrogen.", "rates": {"about": "Rates are by transition-state theory, from each named method's energies on r²SCAN+rVV10's structures, with a value for each temperature. The spread is the range of the methods' logarithms. rev-vdW-DF2 and optB88-vdW are close kin, so their agreement shows little. Gases are ideal, with their translation, rigid rotation, symmetry number and spin. Calculated vibrations are r²SCAN+rVV10's harmonic ones, of the whole molecule and of the surface's light atoms that it engages. A small imaginary one counts as real, and any under 50 cm⁻¹ is raised to that. Estimated vibrations come from a rule of ours, which turns a gas's rigid motions into soft vibrations and is fitted to calculated ones, so their prefactors are only typical ones. On 919 calculated states, most of them outside that fit, it misses the free energy's thermal part by 12% on average (about 13-fold in a rate at 280 °C), and by far more with bulky ligands, so it's shifted to match a like calculated state where there is one. For a bulky precursor that is bonded or reacting on an insulator's layer, that shift instead comes from fits of ours to how tightly its structure is held, made on about 4,000 calculated states. With each face left out in turn, they miss those states' thermal part by 5% on average (about threefold in a rate at 250 °C). They're less sure in the most crowded states, and at a top that is no saddle. On a conductor's layer the same fits are used, and are less sure, since they were made on insulators. They're corrected there by half of their mean miss on the clean face, for that precursor or else for others. Every site is taken to cover 0.2 nm², to match the calculated one, to ignore its neighbours and to trap each molecule that strikes it while it's empty. Desorption follows from that by detailed balance. “At once” marks a constant over kT/h, about 10¹³ s⁻¹, where this theory fails and no spread is given. A reaction's rate is how fast an unreacted site is converted for good, if that were its only reaction. A product can fall back until its by-product leaves, or until a further step uses it up, which is assumed to take a second. Only the time that a site spends unreacted is counted, so a rate can exceed that step's. A layer's group that leaves as a molecule counts as lost only once it's in the gas. An H atom that splits off an arriving molecule on a metal is assumed not to return. The rate includes the wait for a molecule, so it can't exceed the collisions, and methods that all reach that limit may still differ on the barrier. Tunnelling, other conformers and a weakly bound molecule's free gliding are left out, so the spread isn't the whole error. These are single steps on an ideal face, and not rates of growth.", "celsius": [150, 250, 350], "pressures_Pa": {"precursor": 10, "inhibitor": 100, "co-reactant": 100}}, "surfaces": {"Ru(0001)": {"is": "bare Ru(0001)", "work_function_eV": {"r²SCAN+rVV10": 5.15}}, "Si₃N₄": {"is": "amorphous Si₃N₄ with 4.3 NH₂ and 4.3 NH per nm²", "note": "This is one patch of 1.2 nm² of one glass, whose sites differ from each other and from other patches'. Its top has tetrahedra that share an edge, which may be unusually reactive.", "slab's_band_edges_from_the_vacuum_eV": {"r²SCAN+rVV10": {"highest_filled": -4.53, "lowest_empty": -0.76}, "HSE06-D3(BJ)": {"highest_filled": -5.15, "lowest_empty": -0.75}}}}, "precursor_on_the_clean_surfaces": {"Ru(0001)": {"cell": "1.01 nm², 64 atoms before the gas, 3×3 k-points and 510 eV", "doubts": ["Some of these results are doubtful; see the notes after them."], "whole_molecule": {"held_by": "3 bonds between its Ru and the face's Ru and 5 bonds between its C and the face's Ru", "shortest_distances_Å": {"its Ru to the face's Ru": 2.56, "its C to the face's Ru": 2.14}, "its_most_stretched_bond": "Ru–C, by 114%", "bader_charge_of_the_bound_molecule_e": -0.38, "binding_energy_eV": {"r²SCAN+rVV10": -3.15, "rev-vdW-DF2": -2.7, "optB88-vdW": -2.62, "spread": "0.53 eV (17%)"}, "vibrations": "calculated", "desorption": {"log10_prefactor_per_second_at_250_C": 18.1, "log10_rate_constant_per_second": {"r²SCAN+rVV10": [-20.3, -13.0, -8.0], "rev-vdW-DF2": [-15.0, -8.6, -4.3], "optB88-vdW": [-14.0, -7.9, -3.7], "spread": [6.3, 5.1, 4.3]}}}, "fastest_reaction_by_r²SCAN+rVV10_at_250_C": {"equation": "Ru(EtCp)₂ → C₁₄H₁₇Ru* + H*, by C–H scission", "doubts": ["Its top is the highest structure on the lowest way through all that DFT's search calculated, and may be no true saddle.", "Some of these results are doubtful; see the notes after them."], "sort": "scission of one of its C–H bonds", "lengths_at_its_top_Å": {"C–H, parting": 1.44}, "bader_charge_of_the_gas's_atoms_at_its_end_e": -0.59, "barrier_eV": {"r²SCAN+rVV10": 0.21, "rev-vdW-DF2": 0.18, "optB88-vdW": 0.22, "spread": "0.04 eV (19%)"}, "reaction_energy_eV": {"r²SCAN+rVV10": -3.94, "rev-vdW-DF2": -3.44, "optB88-vdW": -3.31, "spread": "0.63 eV (16%)"}, "vibrations": "calculated", "log10_prefactor_per_second_at_250_C": 13.0, "notes_on_the_results": {"doubts": ["An approximate top stands in for its transition state, so its rate is rough.", "On its path the molecule comes near its periodic image, so the values include that contact."]}}, "log10_rate_of_the_fastest_reaction_per_site_per_second": {"r²SCAN+rVV10": [4.2, 4.1, 4.1], "rev-vdW-DF2": [4.2, 4.1, 4.1], "optB88-vdW": [4.2, 4.1, 4.1], "spread": [0.0, 0.0, 0.0]}, "other_reactions": [{"equation": "Ru(EtCp)₂ → Ru(EtCp)* + EtCp*", "no_result": "DFT followed it, but its top, its product or its rate was unsound, so its values are left out. As calculated it wasn't clearly faster than those that are given, though it might be."}], "notes_on_the_results": {"doubts": ["The bound molecule comes within 2.3 Å of its periodic image, so its energy includes that contact.", "The bound molecule has a bond far longer than in the gas (Ru–C, by 114%), so it's only loosely called whole. Its binding, and the barriers that count from it, are those of a molecule that has already opened or partly come apart."]}}, "Si₃N₄": {"cell": "1.16 nm², 105 atoms before the gas, 1×1 k-points and 510 eV", "doubts": ["Some of these results are doubtful; see the notes after them."], "whole_molecule": {"held_by": "no bond or hydrogen bond, going by distances", "shortest_distances_Å": {"its H to the face's Si": 2.65}, "bader_charge_of_the_bound_molecule_e": -0.01, "binding_energy_eV": {"r²SCAN+rVV10": -0.91, "rev-vdW-DF2": -0.8, "optB88-vdW": -1.08, "HSE06-D3(BJ)": -1.05}, "vibrations": "calculated", "desorption": {"log10_prefactor_per_second_at_250_C": 17.6, "log10_rate_constant_per_second": {"r²SCAN+rVV10": [8.0, 9.8, 11.0], "rev-vdW-DF2": [9.3, 10.9, 12.0], "optB88-vdW": [6.0, 8.2, 9.7], "HSE06-D3(BJ)": [6.3, 8.5, 9.9], "ωB97M-V": [6.5, 8.6, 10.0], "spread": [3.3, 2.7, 2.3]}}}, "fastest_reaction_by_r²SCAN+rVV10_at_250_C": {"equation": "N–H* + Ru(EtCp)₂ → N–Ru(EtCp)* + EtCpH", "doubts": ["Some of these results are doubtful; see the notes after them."], "sort": "exchange of its EtCp with the face's N–H", "lengths_at_its_top_Å": {"N–H, parting": 1.43, "H–C, forming": 1.29, "Ru–N, forming": 2.11}, "barrier_eV": {"r²SCAN+rVV10": 2.53, "rev-vdW-DF2": 2.42, "optB88-vdW": 2.37, "HSE06-D3(BJ)": 2.73, "ωB97M-V": 3.03, "spread": "0.66 eV (26%)"}, "reaction_energy_with_the_by_product_in_the_gas_eV": {"r²SCAN+rVV10": 1.74, "rev-vdW-DF2": 1.67, "optB88-vdW": 1.47, "HSE06-D3(BJ)": 1.69, "ωB97M-V": 1.82, "spread": "0.35 eV (20%)"}, "desorption_barrier_of_the_by_product_eV": {"r²SCAN+rVV10": 0.66, "rev-vdW-DF2": 0.56, "optB88-vdW": 0.74, "HSE06-D3(BJ)": 0.54, "ωB97M-V": 0.48, "spread": "0.26 eV (39%)"}, "vibrations": "calculated", "log10_prefactor_per_second_at_250_C": 12.3, "notes_on_the_results": {"doubts": ["A stretch of its way has no located saddle, and a higher one may lie there.", "A path with a saddle 0.18 eV lower was passed over, for its poorer product or its other stages."]}}, "log10_rate_of_the_fastest_reaction_per_site_per_second": {"r²SCAN+rVV10": [-20.0, -16.4, -14.0], "rev-vdW-DF2": [-20.1, -16.5, -14.1], "optB88-vdW": [-16.2, -13.4, -11.4], "HSE06-D3(BJ)": [-20.8, -17.1, -14.5], "ωB97M-V": [-24.4, -20.1, -17.0], "spread": [8.2, 6.7, 5.6]}, "notes_on_the_results": {"doubts": ["The bound molecule comes within 2.7 Å of its periodic image, so its energy includes that contact."]}}}, "inhibitor_on_the_clean_surfaces": {"Ru(0001)": {"cell": "1.01 nm², 64 atoms before the gas, 3×3 k-points and 510 eV", "whole_molecule": {"held_by": "2 bonds between its N and the face's Ru", "shortest_distances_Å": {"its N to the face's Ru": 2.3}, "its_most_stretched_bond": "Si–N, by 4%", "bader_charge_of_the_bound_molecule_e": 0.05, "binding_energy_eV": {"r²SCAN+rVV10": -2.08, "rev-vdW-DF2": -1.63, "optB88-vdW": -1.66, "spread": "0.45 eV (22%)"}, "vibrations": "calculated", "desorption": {"log10_prefactor_per_second_at_250_C": 20.5, "log10_rate_constant_per_second": {"r²SCAN+rVV10": [-3.6, 1.0, 4.1], "rev-vdW-DF2": [1.7, 5.3, 7.8], "optB88-vdW": [1.4, 5.0, 7.5], "spread": [5.3, 4.3, 3.7]}}}, "fastest_reaction_by_r²SCAN+rVV10_at_250_C": {"equation": "SiMe₂(NMe₂)₂ → C₆H₁₇N₂Si* + H*, by C–H scission", "doubts": ["Some of these results are doubtful; see the notes after them."], "sort": "scission of one of its C–H bonds", "lengths_at_its_top_Å": {"C–H, parting": 1.42}, "bader_charge_of_the_gas's_atoms_at_its_end_e": -0.55, "barrier_eV": {"r²SCAN+rVV10": 0.23, "rev-vdW-DF2": 0.26, "optB88-vdW": 0.39, "spread": "0.16 eV (70%)"}, "top_eV": {"r²SCAN+rVV10": -1.84, "rev-vdW-DF2": -1.37, "optB88-vdW": -1.27, "spread": "0.57 eV (31%)"}, "reaction_energy_eV": {"r²SCAN+rVV10": -2.75, "rev-vdW-DF2": -2.23, "optB88-vdW": -2.15, "spread": "0.60 eV (22%)"}, "vibrations": "calculated", "log10_prefactor_per_second_at_250_C": 12.3, "notes_on_the_results": {"doubts": ["Its reaction energy is that of a lower form of the product, to which no way was calculated."]}}, "log10_rate_of_the_fastest_reaction_per_site_per_second": {"r²SCAN+rVV10": [5.3, 5.3, 5.2], "rev-vdW-DF2": [5.3, 5.3, 5.2], "optB88-vdW": [5.3, 5.3, 5.2], "spread": [0.0, 0.0, 0.0]}, "other_reactions": [{"equation": "SiMe₂(NMe₂)₂ → SiMe₂(NMe₂)* + NMe₂*", "r²SCAN+rVV10": {"reaction_energy_eV": -2.41}, "notes_on_the_results": {"doubts": ["At 250 °C its product mostly falls back."]}}]}, "Si₃N₄": {"cell": "1.16 nm², 105 atoms before the gas, 1×1 k-points and 510 eV", "whole_molecule": {"held_by": "1 hydrogen bond between its N and the face's H", "shortest_distances_Å": {"its N to the face's H": 2.31}, "bader_charge_of_the_bound_molecule_e": 0.0, "binding_energy_eV": {"r²SCAN+rVV10": -0.75, "rev-vdW-DF2": -0.66, "optB88-vdW": -0.92, "HSE06-D3(BJ)": -0.81, "ωB97M-V": -0.87, "spread": "0.26 eV (35%)"}, "vibrations": "calculated", "desorption": {"log10_prefactor_per_second_at_250_C": 18.2, "log10_rate_constant_per_second": {"r²SCAN+rVV10": [10.6, 12.0, 13.0], "rev-vdW-DF2": [11.7, 12.9, "at once"], "optB88-vdW": [8.6, 10.4, 11.7], "HSE06-D3(BJ)": [9.9, 11.5, 12.5], "ωB97M-V": [9.2, 11.0, 12.1], "spread": [3.1, 2.5, null]}}}, "fastest_reaction_by_r²SCAN+rVV10_at_250_C": {"equation": "N–H* + SiMe₂(NMe₂)₂ → N–SiMe₂(NMe₂)* + HNMe₂", "sort": "exchange of its NMe₂ with the face's N–H", "lengths_at_its_top_Å": {"N–H, parting": 1.69, "H–N, forming": 1.07, "Si–N, forming": 2.45}, "barrier_eV": {"r²SCAN+rVV10": 1.43, "rev-vdW-DF2": 1.38, "optB88-vdW": 1.43, "HSE06-D3(BJ)": 1.43, "ωB97M-V": 1.49, "spread": "0.11 eV (8%)"}, "top_eV": {"r²SCAN+rVV10": 0.68, "rev-vdW-DF2": 0.72, "optB88-vdW": 0.5, "HSE06-D3(BJ)": 0.61, "ωB97M-V": 0.62, "spread": "0.22 eV (32%)"}, "reaction_energy_with_the_by_product_in_the_gas_eV": {"r²SCAN+rVV10": -0.47, "rev-vdW-DF2": -0.41, "optB88-vdW": -0.56, "HSE06-D3(BJ)": -0.62, "ωB97M-V": -0.55, "spread": "0.21 eV (45%)"}, "desorption_barrier_of_the_by_product_eV": {"r²SCAN+rVV10": 0.43, "rev-vdW-DF2": 0.41, "optB88-vdW": 0.52, "HSE06-D3(BJ)": 0.48, "ωB97M-V": 0.45, "spread": "0.11 eV (26%)"}, "vibrations": "calculated", "log10_prefactor_per_second_at_250_C": 11.3}, "log10_rate_of_the_fastest_reaction_per_site_per_second": {"r²SCAN+rVV10": [-10.9, -9.2, -8.0], "rev-vdW-DF2": [-11.4, -9.6, -8.3], "optB88-vdW": [-8.8, -7.5, -6.6], "HSE06-D3(BJ)": [-10.1, -8.6, -7.5], "ωB97M-V": [-10.3, -8.7, -7.6], "spread": [2.6, 2.1, 1.7]}}}, "inhibitor_layers": {"Ru(0001)": {"form": "a layer of SiC₆H₁₇N₂ from SiMe₂(NMe₂)₂, held by C–Ru and N–Ru bonds (SiMe₂(NMe₂)₂ → SiC₆H₁₇N₂* + ½ H₂)", "molecules_in_the_cell": 3, "molecules_per_nm2": 1.9, "height_Å": 5.5, "bonds_to_the_face": {"C–Ru": {"for_each_molecule": 1.7, "mean_Å": 2.22}, "N–Ru": {"for_each_molecule": 1.3, "mean_Å": 2.29}}, "share_of_the_face_hidden_from_above": 0.93, "widest_opening_from_above_Å": 1.3, "widest_opening_with_one_missing_Å": 5.4, "energy_of_adding_the_first_eV": {"r²SCAN+rVV10": -2.2, "rev-vdW-DF2": -1.79, "optB88-vdW": -1.77, "spread": "0.43 eV (20%)"}, "loss_by_heat": {"equation": "C₆H₁₇N₂Si* → CH₂* + C₅H₁₅N₂Si*", "doubts": ["Only the scission of one of each molecule's Si–C bonds was searched. Its other bonds may part far sooner.", "Some of these results are doubtful; see the notes after them."], "top_eV": {"r²SCAN+rVV10": 0.22, "rev-vdW-DF2": 0.22, "optB88-vdW": 0.38, "spread": "0.16 eV (73%)"}, "reaction_energy_eV": {"r²SCAN+rVV10": -0.59, "rev-vdW-DF2": -0.53, "optB88-vdW": -0.32, "spread": "0.27 eV (46%)"}, "vibrations": "calculated and estimated", "log10_rate_of_crossing_its_top_per_molecule_per_second": {"r²SCAN+rVV10": [10.8, 11.1, 11.4], "rev-vdW-DF2": [10.8, 11.2, 11.4], "optB88-vdW": [8.9, 9.6, 10.1], "spread": [1.9, 1.6, 1.3]}, "notes_on_the_results": {"doubts": ["By r²SCAN+rVV10 at 250 °C its product mostly falls back, so its rate of crossing is an upper limit on its decomposing by this path.", "In C₆H₁₇N₂Si* → CH₂* + C₅H₁₅N₂Si* nothing was followed to the gas. Its products were reached by no joined path, and may still lie far above their lowest places. So the molecule may decompose nearly as fast as it crosses that top.", "Its reaction energy is that of a lower form of the product, to which no way was calculated."]}}, "loss_by_H₂": {"equation": "C₆H₁₇N₂Si* + H₂ → SiMe₂(NMe₂)₂ + H*", "doubts": ["Some of these results are doubtful; see the notes after them."], "top_eV": {"r²SCAN+rVV10": 0.23, "rev-vdW-DF2": 0.31, "optB88-vdW": 0.35, "spread": "0.12 eV (52%)"}, "reaction_energy_with_the_by_product_in_the_gas_eV": {"r²SCAN+rVV10": 0.63, "rev-vdW-DF2": 0.38, "optB88-vdW": 0.56, "spread": "0.25 eV (40%)"}, "vibrations": "calculated", "log10_rate_per_molecule_per_second": {"r²SCAN+rVV10": [0.7, 1.6, 2.1], "rev-vdW-DF2": [0.1, 0.9, 1.4], "optB88-vdW": [-0.5, 0.5, 1.1], "spread": [1.2, 1.1, 1.0]}, "notes_on_the_results": {"doubts": ["The layer is crowded, in that its weakest molecule gains 1.4 eV less than a lone one in r²SCAN+rVV10. Any one molecule's loss can relieve that, so a fast loss may only thin the layer."]}}}, "Si₃N₄": {"no_layer": "No layer was built, since by r²SCAN+rVV10 the whole molecule leaves within a second even at 100 °C, and no reaction that was found would leave a lasting product within an hour at 1 kPa and up to 400 °C."}}, "precursor_on_a_full_layer": {"Ru(0001)": {"note": "These take the layer as given, though r²SCAN+rVV10 doesn't show it to stay at 150 or 250 or 350 °C.", "cell": "1.57 nm², with 178 atoms in the slab and its layer, 2×2 k-points and a cutoff of 510 eV", "not_searched": ["The clean face's reaction Ru(EtCp)₂ → Ru(EtCp)* + EtCp* wasn't searched here."], "whole_molecule": {"held_by": "no bond or hydrogen bond, going by distances", "shortest_distances_Å": {"its H to an inhibitor's N": 2.49}, "height_of_its_Ru_above_the_undisturbed_layer's_highest_heavy_atom_Å": 1.5, "bader_charge_of_the_bound_molecule_e": 0.01, "binding_energy_eV": {"r²SCAN+rVV10": -0.79, "rev-vdW-DF2": -0.65, "optB88-vdW": -0.9, "spread": "0.25 eV (32%)"}, "vibrations": "estimated", "desorption": {"log10_prefactor_per_second_at_250_C": 18.2, "log10_rate_constant_per_second": {"r²SCAN+rVV10": [10.2, 11.7, 12.8], "rev-vdW-DF2": [11.9, "at once", "at once"], "optB88-vdW": [8.8, 10.6, 11.8], "spread": [3.1, null, null]}}}, "fastest_reaction_by_r²SCAN+rVV10_at_250_C": {"equation": "Ru(EtCp)₂ → C₁₄H₁₇Ru* + H*, by C–H scission", "doubts": ["Some of these results are doubtful; see the notes after them."], "sort": "scission of one of its C–H bonds", "lengths_at_its_top_Å": {"C–H, parting": 1.52}, "barrier_eV": {"r²SCAN+rVV10": 1.01, "rev-vdW-DF2": 1.02, "optB88-vdW": 1.06, "spread": "0.05 eV (5%)"}, "reaction_energy_eV": {"r²SCAN+rVV10": -0.4, "rev-vdW-DF2": -0.16, "optB88-vdW": -0.4, "spread": "0.24 eV (60%)"}, "vibrations": "estimated", "log10_prefactor_per_second_at_250_C": 12.9, "notes_on_the_results": {"doubts": ["By r²SCAN+rVV10 at 250 °C its H could return within a second, so its rate holds only if that H is carried off.", "Its saddle wasn't followed down to the reactants and the products.", "The search moved inhibitors by up to 1.6 Å across the face, and the energies include that. No barrier to those moves was calculated, so the layer may block more than this shows."]}}, "log10_rate_of_the_fastest_reaction_per_site_per_second": {"r²SCAN+rVV10": [-2.8, -2.5, -2.3], "rev-vdW-DF2": [-4.7, -4.1, -3.6], "optB88-vdW": [-2.1, -2.0, -1.9], "spread": [2.6, 2.1, 1.7]}}}, "precursor_on_a_layer_with_one_molecule_missing": {"Ru(0001)": {"note": "These take the layer as given, though r²SCAN+rVV10 doesn't show it to stay at 150 or 250 or 350 °C.", "cell": "1.57 nm², with 152 atoms in the slab and its layer, 2×2 k-points and a cutoff of 510 eV", "not_searched": ["No further reaction was searched, since in the learned potential the precursor reacts freely with the face itself."], "whole_molecule": {"held_by": "no bond or hydrogen bond, going by distances", "shortest_distances_Å": {"its H to the face's Ru": 2.92}, "height_of_its_Ru_above_the_undisturbed_layer's_highest_heavy_atom_Å": 0.3, "bader_charge_of_the_bound_molecule_e": -0.09, "binding_energy_eV": {"r²SCAN+rVV10": -1.18, "rev-vdW-DF2": -1.0, "optB88-vdW": -1.32, "spread": "0.32 eV (27%)"}, "vibrations": "estimated", "desorption": {"log10_prefactor_per_second_at_250_C": 18.2, "log10_rate_constant_per_second": {"r²SCAN+rVV10": [5.5, 8.0, 9.6], "rev-vdW-DF2": [7.6, 9.7, 11.0], "optB88-vdW": [3.8, 6.6, 8.5], "spread": [3.8, 3.1, 2.5]}}}, "fastest_reaction_by_r²SCAN+rVV10_at_250_C": {"equation": "Ru(EtCp)₂ → C₁₄H₁₇Ru* + H*, by C–H scission", "doubts": ["Some of these results are doubtful; see the notes after them."], "sort": "scission of one of its C–H bonds", "lengths_at_its_top_Å": {"C–H, parting": 1.43}, "reaction_energy_eV": {"rev-vdW-DF2": -0.75, "optB88-vdW": -1.08}, "vibrations": "estimated", "log10_prefactor_per_second_at_250_C": 13.2, "notes_on_the_results": {"doubts": ["By r²SCAN+rVV10 at 250 °C its H could return within a second, so its rate holds only if that H is carried off.", "Its saddle wasn't followed down to the reactants and the products."]}}, "log10_rate_of_the_fastest_reaction_per_site_per_second": {"r²SCAN+rVV10": [4.2, 4.1, 4.0], "rev-vdW-DF2": [4.0, 3.2, 2.6], "optB88-vdW": [4.2, 4.1, 4.0], "spread": [0.2, 0.9, 1.4]}}}, "comparison": {"about": "These are calculated steps on ideal slabs, and no forecast of whether or where a film grows, even where the methods agree. A rule that we built on such steps called 22 of 50 published cases of selective deposition rightly (44%), where always saying “no selectivity” gets 25. What follows comes from the same states as the rates above. The precursor's uptake is how often an empty site gains it for at least a second. Where the bound molecule stays that long, every collision is assumed to count, less any that a calculated saddle before that state turns back. Otherwise it's the collisions times the chance of its likeliest reaction that leaves its central atom there. It has a range where a product can fall back or carry that atom off, or where the whole molecule, if it ignored its neighbours, would fill most sites but leaves within a second, as the further step that uses that state up takes a second or no time. Where r²SCAN+rVV10 has a by-product leave within that second, its calculated exit is the further step, and gives no range. By our own criterion the inhibitor stays where a lone molecule takes the layer's form within 100 s at 100 Pa, and then can't return to the gas within a second. A form that loses an H to a metal, or an acidic one to a bare metallic nitride's N or a metal's adsorbed O (whose hop to the metal is assumed), stays instead unless it's over 0.2 eV uphill in free energy, with that H adsorbed or gone as H₂ at 0.1 Pa, and always where we lack the H's energy. The layer is then taken to be complete, unless heat removes one of its molecules, or takes one over the top of a scission on a metal (other than a β hydrogen's), within a second, which may only thin it, and the precursor then has no rate. Nor has it where a form that wouldn't last crosses such a top, or loses one of two fragments other than H, sooner than it returns to the gas. Otherwise, where no form stays the surface is taken to be clean, though a few molecules may still break there, and where only another form does, whose layer wasn't calculated, the precursor has no rate. A layer is full by our own cut-off on what a further molecule gains, and a missing molecule's site is as it was before the inhibitor came. Further bonds, cross-links and reactions of a molecule's leftover ligands are left out, and only a few sorts of loss were searched. A form that has given off a by-product is assumed not to return, though on a hydroxylated oxide it might, by taking a neighbouring OH's proton.", "the_inhibitor's_fate": {"Ru(0001)": {"note": "These leave out a possible way of decomposing, which wasn't searched.", "r²SCAN+rVV10": ["thins or decomposes", "thins or decomposes", "thins or decomposes"], "rev-vdW-DF2": ["thins or decomposes", "thins or decomposes", "thins or decomposes"], "optB88-vdW": ["thins or decomposes", "thins or decomposes", "thins or decomposes"]}, "Si₃N₄": {"r²SCAN+rVV10": ["reacts too slowly to stay", "reacts too slowly to stay", "reacts too slowly to stay"], "rev-vdW-DF2": ["reacts too slowly to stay", "reacts too slowly to stay", "reacts too slowly to stay"], "optB88-vdW": ["reacts too slowly to stay", "reacts too slowly to stay", "reacts too slowly to stay"], "HSE06-D3(BJ)": ["reacts too slowly to stay", "reacts too slowly to stay", "reacts too slowly to stay"], "ωB97M-V": ["reacts too slowly to stay", "reacts too slowly to stay", "reacts too slowly to stay"]}}, "log10_of_the_precursor's_uptake_on_Ru(0001)_over_that_on_Si₃N₄": {"without the inhibitor": {"r²SCAN+rVV10": [24.2, 20.6, 18.1], "rev-vdW-DF2": [24.3, 20.7, 18.2], "optB88-vdW": [20.4, 17.5, 15.5], "spread": [3.9, 3.2, 2.7]}}, "at_250_C": {"the inhibitor": "By r²SCAN+rVV10, on Ru(0001) the inhibitor thins or decomposes, and on Si₃N₄ it reacts too slowly to stay. On Ru(0001) heat breaks up a better-held molecule of the layer in very roughly 10^-11 s (C₆H₁₇N₂Si* → CH₂* + C₅H₁₅N₂Si*, -0.6 eV), though its fragments may rejoin. What that leaves can differ from the calculated gap. On Ru(0001) H₂ removes a better-held molecule of the layer in about 10^-2 s (C₆H₁₇N₂Si* + H₂ → SiMe₂(NMe₂)₂ + H*, +0.6 eV), which may only thin it, as it's crowded. What that leaves can differ from the calculated gap.", "without the inhibitor": "By r²SCAN+rVV10, on Ru(0001) the precursor binds by 3.2 eV and stays, and is assumed to be taken up at every collision, which is an upper limit, as any barrier on its way in is left out. On Ru(0001) its bound state already has a bond far longer than in the gas, and so is partly reacted. On Si₃N₄ the precursor is taken up by reacting (N–H* + Ru(EtCp)₂ → N–Ru(EtCp)* + EtCpH), at under 10^-10 s⁻¹. On Si₃N₄ part of that reaction's way has no calculated top, so the rate may be too high. On Si₃N₄ that reaction may have an easier way than the one that is given, so the rate may be too low. Its calculated uptake is at least tenfold faster on Ru(0001) by all 3 methods."}}, "run_times": {"about": "Measured hours of all the calculations that this pair draws on, most of which other records share. A card is a GPU.", "programs": ["dft", "dft", "PET-MAD-S 1.6.0", "simple-dftd3 1.7"], "r²SCAN+rVV10": {"core_hours": 1792.93, "card_hours": 0.31}, "rev-vdW-DF2": {"core_hours": 168.22}, "optB88-vdW": {"core_hours": 178.51}, "HSE06-D3(BJ)": {"core_hours": 0.11, "card_hours": 0.06}, "ωB97M-V": {"core_hours": 0.28, "card_hours": 0.1}, "searches, and other runs": {"core_hours": 489.15, "card_hours": 0.17}}}